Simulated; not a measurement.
{"formula": "La13In2", "space_group": "P-1", "property": "Bader charges", "method": {"name": "r²SCAN, with Bader's analysis of the density", "program": "our DFT code", "known_error": "In our tests on over 100 crystals, our DFT code's and VASP's mean charges of an element differed by 0.01 e in the median, and by about 0.3 e at most, in perchlorates, where our DFT code's match a calculation with all the electrons."}, "notes": ["Sites are numbered by element in the order of the structure's list, and are given only where an element's atoms differ by 0.05 e or more.", "A Bader charge is not an oxidation state: in a salt it's usually smaller, and in an alloy it also counts how the atoms share the space.", "Our own script averages the atoms' charges, and gives any maximum of the density on a bond between two like atoms of a non-metal or metalloid to those atoms."], "caution": "Some of these results are doubtful; see the notes after them.", "values": {"mean_charges_e": null}, "structure": {"cell": {"a": 6.708, "b": 8.911, "c": 10.105, "alpha": 68.68, "beta": 77.06, "gamma": 81.73}, "sites": [["La", "1a", 0, 0, 0], ["La", "2i", 0.0552, 0.427, 0.7169], ["La", "2i", 0.2106, 0.1773, 0.2343], ["La", "2i", 0.2546, 0.5994, 0.9418], ["La", "2i", 0.2791, -0.023, 0.6428], ["La", "2i", 0.4401, 0.3714, 0.43], ["La", "2i", 0.4781, 0.7946, 0.1453], ["In", "2i", 0.1218, 0.778, 0.4473]], "relaxed_in": "r²SCAN", "starting_structure": "a calculated one from the Alexandria database"}, "ground_state": {"method": "r²SCAN", "program": "our DFT code", "energy_above_hull_meV_per_atom": 34, "magnetic_order": "antiferromagnetic"}, "notes_on_the_results": {"notes": ["A run for this analysis departs from the ground state's: a moment differs by 0.24 μB. So one of the two isn't converged, or they are in different states. For that reason its figures, which follow, don't count as the crystal's values.", "Bader charges, in e, as each element's mean: La +0.26 and In −1.66.", "Where an element's atoms differ, their charges by site are: La1 +0.16, La2 +0.29, La3 +0.50, La4 −0.10, La5 +0.35, La6 +0.28 and La7 +0.26.", "The atoms' regions have mean volumes, in Å³, of: La 35.9 and In 40.2.", "The remaining notes are on the crystal's structure and ground state.", "The crystal's relaxation moved far from the starting structure.", "Only some starts reach its moments, and DFT often gives such a metal moments that the real one lacks, so this one's may not be real."]}, "run_times": {"this_property": ["Our DFT code, r²SCAN single point with Bader charges (30 atoms, 96 k-points, spin-polarised): 17 min on 16 vCPUs (AMD EPYC).", "Our DFT code, r²SCAN single point with Bader charges (30 atoms, 96 k-points, spin-polarised): 32 min on 32 vCPUs (Intel Xeon).", "Together these used 22 vCPU-hours."]}}